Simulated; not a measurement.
{"formula": "Li2NpN2", "space_group": "P-3m1", "property": "Mössbauer parameters", "of": {"nucleus": "237Np"}, "method": {"name": "r²SCAN", "program": "dft", "known_error": "In our tests its isomer shifts missed 6 measured ones by 6 mm/s on average, of a range of 92."}, "notes": ["The parameters are for atoms at rest. They are calculated with harder PAW data than usual. Velocities are for the γ ray of 59.54 keV. The coupling is eQVzz, for the ground level's tabulated quadrupole moment Q of +3886 mb (Stone, IAEA, INDC(NDS)-0833, 2021).", "The isomer shift is against NpAl₂, from the density at the nucleus by a straight line that is fitted to the measured shifts of 6 sites. So few sites, of which only one is in a metal, make the known error itself unsure. The one of Np(VI) was missed by 16 mm/s when it was left out of the fit. We haven't compared this nucleus's calculated couplings with measured ones.", "Spin–orbit coupling is left out, which can move the gradients at and beside Np. In our tests it moved some heavy elements' by next to nothing, and Bi's in Bi₂Se₃ by over half.", "The gradients are those of the magnetic state, whose order, uneven filling of the orbitals or slight distortion can give a site a gradient or an asymmetry that the structure's symmetry forbids.", "The remaining notes are on the crystal's structure and ground state.", "A partly filled 5f shell has several states in r²SCAN, and a calculation can end in one that is up to 0.1 eV per atom above the lowest, with another gap and another ranking of the magnetic orders.", "The ground state's moments on neptunium are the spins alone, without the orbital moments that spin–orbit coupling brings. The real moments on neptunium, and their order, may be quite different, or they may vanish.", "r²SCAN puts the filled 5f levels of neptunium too high and the empty ones too low, so the real gap may be much wider than r²SCAN's.", "With spin–orbit coupling a gap in r²SCAN is usually too narrow, so it needn't be nearer the real one than the gap without.", "r²SCAN can choose the wrong magnetic order, or give one to a crystal that really has none."], "caution": "The crystal's structure or ground state is in some doubt; see the notes after the results.", "structure": {"cell": {"a": 3.5, "c": 5.503}, "sites": [["Li", "2d", "1/3", "2/3", 0.3944], ["Np", "1a", 0, 0, 0], ["N", "2d", "1/3", "2/3", 0.772]], "relaxed_in": "r²SCAN", "starting_structure": "a calculated one, made by putting other elements into a structure from the Materials Project or the Crystallography Open Database and relaxing it with the learned potential PET-OMat"}, "values": {"sites": {"Np": {"isomer_shift_mm_per_s": -10, "quadrupole_coupling_mm_per_s": null}}}, "ground_state": {"method": "r²SCAN", "program": "dft", "energy_above_hull_meV_per_atom": 0, "magnetic_order": "antiferromagnetic", "kind_of_order_is_decided_in_this_method": false}, "notes_on_the_results": {"notes": ["At Np the calculation gives a quadrupole coupling eQVzz of +36.25 mm/s, from Vzz = +18.5 along c and η = 0, with Vzz in 10²¹ V/m².", "No quadrupole coupling is given as a value, since the f shell may be partly filled, and this calculation can't be relied on for which of its orbitals are filled.", "No hyperfine field is given, since at Np it usually comes mostly from the 5f electrons' orbital moment, which needs spin–orbit coupling.", "The remaining notes are on the crystal's structure and ground state.", "The magnetic order is undecided, since the lowest states are too close to rank with confidence.", "The gap depends on the order: in r²SCAN and on the same k-points, another state, with a net moment of 3.0 μB per formula unit, has a gap that is 0.25 eV narrower."]}, "run_times": {"this_property": ["r²SCAN single point with electric field gradients (10 atoms, 576 k-points, spin-polarised, 800 eV cutoff): 57 s on 4 vCPUs (Intel Xeon)."]}}